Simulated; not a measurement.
{"formula": "DyFe4Al8", "space_group": "I4/mmm", "property": "surface energy and work function", "of": {"face": "(1 1 0)", "terminations": ["2 Al, with 2 Al at 0.74 Å and 2 Fe at 1.71 Å beneath it as cut", "DyFe2, with 2 Al at 1.37 Å beneath it as cut"]}, "method": {"name": "r²SCAN on a slab", "program": "our DFT code", "known_error": "In our r²SCAN tests on four faces of Fe and Ni, work functions were 0.25 to 1.0 eV too low, and Fe's mean surface energy matched measurement; other magnets' are untested."}, "notes": ["The slab was started in the crystal's magnetic order, and no other was tried at the face.", "The surface stress is rough: in our test on one face of a metal, it went from 0.8 to 1.9 N/m with the mesh and the thickness.", "The moments are sizes, for each element's outermost atoms, however deep those lie. Each is within a sphere whose radius is about 0.4 of its atom's shortest bond, so a change in that bond at the face changes the value by that alone.", "The cut breaks 26.0 Fe–Al (2.52 to 2.63 Å), 19.5 Dy–Al (2.97 to 3.16 Å), 6.5 Al–Al (2.74 Å) and 6.5 Dy–Fe (3.32 Å) bonds per nm², for the two new faces together.", "The slab's two sides differ, so its energy and stress are their means, and any pair of numbers is in the order of the terminations.", "The slab is bare and stoichiometric. A learned potential (PET-OMat) chose its cut and starting positions, from which r²SCAN relaxed it, with its middle held. A reconstruction may have been missed, and no other thickness was tried.", "The remaining notes are on the crystal's structure and ground state.", "Dy is calculated as trivalent, with its 4f electrons held in the core, so their moment and levels are left out. Its PAW file is pslibrary's, regenerated with an added f projector that was set by agreement with VASP.", "r²SCAN can give a metal moments that are too large, or that the real one lacks, and can choose the wrong order."], "values": {"mean_surface_energy_J_per_m2": 2.04, "work_function_eV": [4.05, 3.53], "mean_tensile_surface_stress_averaged_over_directions_N_per_m": 0.6, "outer_atoms_move_out_from_slab_middle_A": [{"Al": -0.11}, {"Fe": -0.07, "Dy": 0.01}], "moment_within_spheres_of_topmost_atoms_μB": [{"Fe": 2.11}, {"Fe": 2.76}], "their_moment_within_spheres_in_the_crystal_μB": [{"Fe": 2.0}, {"Fe": 2.0}]}, "structure": {"cell": {"a": 8.713, "c": 4.992}, "sites": [["Dy", "2a", 0, 0, 0], ["Fe", "8f", 0.25, 0.25, 0.25], ["Al", "8i", 0.3415, 0, 0], ["Al", "8j", 0.278, 0.5, 0]], "relaxed_in": "r²SCAN", "starting_structure": "a calculated one from the Materials Project", "slab": {"atoms": 26, "thickness_A": 12.3, "surface_cell": {"a": 4.99, "b": 6.65, "gamma": 67.9}}}, "ground_state": {"method": "r²SCAN", "program": "our DFT code", "energy_above_hull_meV_per_atom": 0, "magnetic_order_without_4f_moments": "ferromagnetic"}, "notes_on_the_results": {"notes": ["Another cut of this face gives 1.99 J/m², as the mean of its two sides.", "Another cut of this face gives 2.01 J/m²."]}, "run_times": {"this_property": ["The learned potential PET-OMat, first guess at the structure, which DFT may not use (13 atoms): 12 s on 4 vCPUs (AMD EPYC).", "The learned potential PET-OMat, screening and relaxations of candidate slabs, 3 runs (at most 96 atoms): from 61 s (1 face) to 3.0 min (12 faces) on 16 vCPUs (AMD EPYC), summing to 5.2 min.", "Our DFT code, r²SCAN relaxation in a fixed cell, 6 runs (spin-polarised, cell with vacuum): from 66 s (26 atoms, 64 k-points, 4 steps) to 3.3 min (39 atoms, 36 k-points, 6 steps) on 16 vCPUs (AMD EPYC), summing to 11 min.", "Our DFT code, r²SCAN single point, 10 runs (spin-polarised): from 24 s (13 atoms, 11×11×11 k-mesh) to 3.8 min (39 atoms, 81 k-points, cell with vacuum) on 16 vCPUs (AMD EPYC), summing to 17 min.", "Together these used 8.8 vCPU-hours.", "These runs were for 6 cuts of its faces together."]}}